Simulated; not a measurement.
{"formula": "TaSe", "space_group": "R-3m", "property": "electric field gradients and quadrupole couplings", "method": {"name": "r²SCAN+rVV10", "program": "dft", "known_error": "In our tests on 74 crystals, 83 quadrupole couplings of various elements lay typically 10% from the measured ones, and within 25% four times in five, though small ones can be far off."}, "notes": ["The gradients are for atoms at rest. Vzz is the tensor's principal value of largest size. A coupling is the size of eQVzz/h, for the isotope's tabulated quadrupole moment Q (Stone, IAEA, INDC(NDS)-0833, 2021).", "Spin–orbit coupling is left out, which can move the gradients at and beside Ta. In our tests it moved some heavy elements' by next to nothing, and Bi's in Bi₂Se₃ by over half."], "caution": "Some of these results are doubtful; see the notes after them.", "values": {"sites": {"Ta": {"Vzz_1e21_V_per_m2": -23.6, "asymmetry": 0.0, "Vzz_axis": "along c", "isotope": "181Ta", "quadrupole_coupling_size_MHz": 1813, "highest_NQR_line_MHz": 388}, "Se": {"Vzz_1e21_V_per_m2": -4.94, "asymmetry": 0.0}}}, "structure": {"cell": {"a": 3.324, "c": 26.359}, "sites": [["Ta", "6c", 0, 0, 0.1257], ["Se", "6c", 0, 0, 0.3938]], "relaxed_in": "r²SCAN+rVV10", "starting_structure": "a calculated one from the Alexandria database"}, "ground_state": {"method": "r²SCAN+rVV10", "program": "dft", "energy_above_hull_meV_per_atom": 62, "magnetic_order": "none"}, "notes_on_the_results": {"notes": ["By Löwdin's projections, Ta's d orbitals hold 3.92 electrons, and dxy + dx²−y² − (dxz + dyz)/2 − dz² is −0.04, with z along the axis of Vzz. These counts move charge from anions to cations, so they compare only between sites with like neighbours, and to about 0.03 electron. A positive imbalance makes Vzz more positive, but uneven p orbitals, which aren't counted, often outweigh it.", "At Se, a coarser mesh of k-points may change the gradient by up to a quarter, or by 0.04 × 10²¹ V/m² where it is small."]}, "run_times": {"this_property": ["r²SCAN+rVV10 single point with electric field gradients, 2 runs (4 atoms): 8 s (5,488 k-points) and 19 s (12,250 k-points) on 16 vCPUs (AMD EPYC).", "r²SCAN+rVV10 single point (4 atoms, 2,646 k-points): 29 s on 4 vCPUs (AMD EPYC).", "Together these used 9.1 vCPU-minutes."]}}